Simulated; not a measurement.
{"material": "amorphous Al₂SiO₅", "defect": "interstitial C", "method": "These results are calculated by density functional theory, in the hybrid HSE06 unless a key names another functional. The film is modelled by 6 periodic cells, with no surface, which were chosen from 8 for a low energy, a wide gap and few dangling bonds. First the learned potential PET-MAD-S 1.6 quenched them from the melt at about 70 K/ps, with springs to keep hot anions from pairing. r²SCAN then aged each by keeping whichever of over 100 local disturbances lowered it, and r²SCAN+rVV10 relaxed it to zero stress. Plain r²SCAN then relaxed its atoms once more. Each site is a random hollow of a cell. The film only relaxes about the defect, and isn't melted or annealed with it, so an impurity that was there during growth may be bonded otherwise. The search can move the defect by a bond or more, and to another place at each charge. Our plane-wave PAW DFT code relaxed each charge at fixed volume and spin, first in r²SCAN (500 eV) from distorted starts and from the neighbouring charges' structures, and then in HSE06 (450 eV) from the best of those, at the k-point (¼, ¼, ¼), with Γ too for the band edges. Spin–orbit coupling and zero-point motion are left out. Charged cells have Kumagai and Oba's correction, and vertical levels that of Gake et al., both in our own code, with the film's dielectric constants from perturbation theory in r²SCAN, at Γ in one to three of its cells.", "known_error": "In our tests, mostly on vacancies, H and main-group guests in oxides and nitrides, a site's thermodynamic level in HSE06 moved by 0.05 eV in VASP at the same structures (root mean square), by 0.2 in a cell four times as large, and by 0.2 with 60% more starts, which moved a mean of six sites by 0.1. Most hardly moved, and a few by 1 eV or more. Those starts moved HSE06's vertical levels by 0.4 eV, and formation energies in both HSE06 and r²SCAN by 0.2, apart from two sites in Si₃N₄. Where we compared them, HSE06's gaps of such cells lay from about 1.5 eV under measured ones (SiO₂ and AlN) to about 1 over (Nb₂O₅), so whether a level near an edge is in a real film's gap isn't settled.", "check_against_measurements": "In HSE06, eleven vertical levels in amorphous oxides were 0.9 eV from measured absorption, photoemission and detrapping energies (root mean square), which misses our bar of 0.6, though an absorption also has the attraction that these leave out. The error in a change was 1.2 eV, against 2.1 for predicting none. HSE06's thermodynamic levels in two silicate glasses failed against redox potentials in melts: under 80% of pairs were in order, and changes were worse than predicting none. A melt compensates each charge and these cells don't, and the errors follow the defect's charge, by about 1 eV for each unit.", "warnings": ["Some of these results are doubtful; see the notes after them."], "definitions": "A level is the Fermi level at which two relaxed charges are equal in energy, whatever barrier lies between them. A vertical level keeps the atoms of its first charge, and has no attraction between electron and hole. Each method's edges are its own highest filled and lowest empty levels of the same cell with nothing added. They can be tail states, and they and the film's own traps can lie on the miscoordinated atoms that a fast quench leaves. U is the level at which a charge gains an electron less that at which it loses one. It is given only at sites where every carrier is on or beside the defect, and the spin on the C changes in both steps with no bond between anions made or broken, so its mean needn't be the difference of the mean levels. A carrier counts as spread if under about half of it lies in a sphere of 15 atoms' volume. So small a cell can't hold a shallow, hydrogen-like state. A state with no unpaired electron is spin-restricted. Each method has its own state of each charge, which is the lowest that it found, except that one with a spread carrier has to be 0.7 eV lower to count, and one with a carrier trapped elsewhere 0.5 eV. Charges that weren't tried can be lower, as the film itself can trap further carriers. A bond is any contact within 0.45 Å of the covalent radii's sum that no third atom bridges at over 80°. Formation energies have the Fermi level at the method's own valence edge, and exchange atoms with graphite. They leave out what the glass itself gained, where undoing the defect shows a gain. If the C held all the change, its formal valence would be the charge.", "charges_tried": ["+2", "+1", "0", "−1", "−2"], "charges_left_out_as_too_large_for_the_cell": ["+4", "+3", "−3", "−4"], "sites": 6, "levels": [{"charges": "+2/+1", "above_valence_edge_in_hse06_ev": {"mean": 3.2, "standard_deviation": 0.67, "sites": 6}, "below_conduction_edge_in_hse06_ev": {"mean": 2.53, "standard_deviation": 0.63, "sites": 6}, "above_valence_edge_by_site_in_hse06_ev": [2.47, 3.14, 3.75, 3.72, 3.83, 2.32], "above_valence_edge_in_r2scan_ev": {"mean": 2.26, "standard_deviation": 0.63, "sites": 6}}, {"charges": "+1/0", "above_valence_edge_in_hse06_ev": {"mean": 2.51, "standard_deviation": 0.62, "sites": 6}, "below_conduction_edge_in_hse06_ev": {"mean": 3.23, "standard_deviation": 0.55, "sites": 6}, "above_valence_edge_by_site_in_hse06_ev": [1.91, 2.7, 3.08, 3.17, 2.56, 1.66], "above_valence_edge_in_r2scan_ev": {"mean": 1.72, "standard_deviation": 0.6, "sites": 6}}, {"charges": "0/−1", "above_valence_edge_in_hse06_ev": {"mean": 3.93, "standard_deviation": 0.34, "sites": 6}, "below_conduction_edge_in_hse06_ev": {"mean": 1.81, "standard_deviation": 0.36, "sites": 6}, "above_valence_edge_by_site_in_hse06_ev": [4.5, 4.05, 3.78, 3.64, 3.58, 4.02], "above_valence_edge_in_r2scan_ev": {"mean": 2.97, "standard_deviation": 0.37, "sites": 6}}, {"charges": "−1/−2", "above_valence_edge_in_hse06_ev": {"mean": 4.47, "standard_deviation": 0.46, "sites": 6}, "below_conduction_edge_in_hse06_ev": {"mean": 1.27, "standard_deviation": 0.52, "sites": 6}, "above_valence_edge_by_site_in_hse06_ev": [4.45, 4.36, 4.42, 4.27, 3.99, 5.34], "above_valence_edge_in_r2scan_ev": {"mean": 3.67, "standard_deviation": 0.45, "sites": 6}}, {"charges": "+2/0", "above_valence_edge_in_hse06_ev": {"mean": 2.86, "standard_deviation": 0.63, "sites": 6}, "below_conduction_edge_in_hse06_ev": {"mean": 2.88, "standard_deviation": 0.57, "sites": 6}, "above_valence_edge_by_site_in_hse06_ev": [2.19, 2.92, 3.42, 3.44, 3.19, 1.99], "above_valence_edge_in_r2scan_ev": {"mean": 1.99, "standard_deviation": 0.6, "sites": 6}}, {"charges": "0/−2", "above_valence_edge_in_hse06_ev": {"mean": 4.2, "standard_deviation": 0.33, "sites": 6}, "below_conduction_edge_in_hse06_ev": {"mean": 1.54, "standard_deviation": 0.39, "sites": 6}, "above_valence_edge_by_site_in_hse06_ev": [4.47, 4.2, 4.1, 3.95, 3.79, 4.68], "above_valence_edge_in_r2scan_ev": {"mean": 3.32, "standard_deviation": 0.34, "sites": 6}}], "vertical_levels": [{"from_charge": "+2", "to_charge": "+1", "above_valence_edge_in_hse06_ev": {"mean": 5.14, "standard_deviation": 0.34, "sites": 5}, "below_conduction_edge_in_hse06_ev": {"mean": 0.59, "standard_deviation": 0.29, "sites": 5}, "above_valence_edge_by_site_in_hse06_ev": [4.79, 5.09, 5.57, null, 5.41, 4.86], "notes_on_hse06": ["At 1 of the 6 sites there is no value, as a carrier lay away from the defect, the orbital nearest the gap wasn't the defect's, the changed state wasn't found on it, or a calculation failed. The mean leaves such sites out."]}, {"from_charge": "+1", "to_charge": "+2", "above_valence_edge_in_hse06_ev": {"mean": 0.39, "standard_deviation": 1.16, "sites": 6}, "below_conduction_edge_in_hse06_ev": {"mean": 5.35, "standard_deviation": 1.13, "sites": 6}, "above_valence_edge_by_site_in_hse06_ev": [-0.97, 0.93, 0.81, 0.81, 1.84, -1.08], "notes_on_hse06": ["At 2 of the 6 sites it lies within the valence band."]}, {"from_charge": "+1", "to_charge": "0", "above_valence_edge_in_hse06_ev": {"mean": 5.0, "standard_deviation": 1.35, "sites": 5}, "below_conduction_edge_in_hse06_ev": {"mean": 0.74, "standard_deviation": 1.29, "sites": 5}, "above_valence_edge_by_site_in_hse06_ev": [3.56, null, 6.06, 5.6, 6.24, 3.53], "notes_on_hse06": ["At 1 of the 6 sites there is no value, as a carrier lay away from the defect, the orbital nearest the gap wasn't the defect's, the changed state wasn't found on it, or a calculation failed. The mean leaves such sites out.", "At 2 of the 6 sites it lies within the conduction band."]}, {"from_charge": "0", "to_charge": "+1", "above_valence_edge_in_hse06_ev": {"mean": 0.58, "standard_deviation": 0.6, "sites": 6}, "below_conduction_edge_in_hse06_ev": {"mean": 5.16, "standard_deviation": 0.51, "sites": 6}, "above_valence_edge_by_site_in_hse06_ev": [0.41, 0.41, 1.35, 1.26, 0.0, 0.01]}, {"from_charge": "0", "to_charge": "−1", "above_valence_edge_in_hse06_ev": {"mean": 5.92, "standard_deviation": 0.39, "sites": 6}, "below_conduction_edge_in_hse06_ev": {"mean": -0.18, "standard_deviation": 0.33, "sites": 6}, "above_valence_edge_by_site_in_hse06_ev": [5.95, 5.91, 6.29, 6.36, 5.31, 5.69], "notes_on_hse06": ["At 5 of the 6 sites it lies within the conduction band."]}, {"from_charge": "−1", "to_charge": "0", "above_valence_edge_in_hse06_ev": {"mean": 2.04, "standard_deviation": 0.62, "sites": 6}, "below_conduction_edge_in_hse06_ev": {"mean": 3.7, "standard_deviation": 0.62, "sites": 6}, "above_valence_edge_by_site_in_hse06_ev": [3.04, 1.13, 2.18, 1.81, 1.92, 2.17]}, {"from_charge": "−1", "to_charge": "−2", "above_valence_edge_in_hse06_ev": {"mean": 6.72, "standard_deviation": 0.52, "sites": 6}, "below_conduction_edge_in_hse06_ev": {"mean": -0.98, "standard_deviation": 0.56, "sites": 6}, "above_valence_edge_by_site_in_hse06_ev": [7.28, 5.79, 6.71, 6.64, 6.73, 7.15], "notes_on_hse06": ["At all 6 sites it lies within the conduction band."]}, {"from_charge": "−2", "to_charge": "−1", "above_valence_edge_in_hse06_ev": {"mean": 2.52, "standard_deviation": 0.57, "sites": 6}, "below_conduction_edge_in_hse06_ev": {"mean": 3.21, "standard_deviation": 0.65, "sites": 6}, "above_valence_edge_by_site_in_hse06_ev": [2.78, 2.87, 1.82, 2.28, 2.05, 3.34]}], "u_by_charge_in_hse06_ev": {"+1": {"mean": -0.69, "standard_deviation": 0.29, "sites": 6}, "0": {"mean": 1.41, "standard_deviation": 0.88, "sites": 6}, "−1": {"mean": 0.55, "standard_deviation": 0.46, "sites": 6}}, "states_in_hse06": [{"charge": "+2", "sites_by_where_its_carriers_lie": {"on or beside the defect": 6}, "sites_where_it_is_the_lowest_of_the_charges_tried_somewhere_in_the_gap": 6, "sites_by_unpaired_electrons": {"0": 6}, "bonds_of_the_added_C": {"O": {"mean_number": 1.3, "mean_length_angstrom": 1.19}, "Al": {"mean_number": 0.7, "mean_length_angstrom": 2.13}, "Si": {"mean_number": 0.3, "mean_length_angstrom": 1.97}}, "formation_energy_in_r2scan_ev": {"mean": 0.22, "standard_deviation": 1.04, "sites": 6}}, {"charge": "+1", "sites_by_where_its_carriers_lie": {"on or beside the defect": 6}, "sites_where_it_is_the_lowest_of_the_charges_tried_somewhere_in_the_gap": 0, "sites_by_unpaired_electrons": {"1": 6}, "sites_by_element_with_most_spin": {"C": 6}, "spin_on_the_added_C_where_the_state_has_unpaired_electrons": {"mean": 0.5, "standard_deviation": 0.14, "sites": 6}, "bonds_of_the_added_C": {"O": {"mean_number": 1.2, "mean_length_angstrom": 1.24}, "Al": {"mean_number": 1.2, "mean_length_angstrom": 2.11}, "Si": {"mean_number": 0.3, "mean_length_angstrom": 2.01}}, "formation_energy_in_r2scan_ev": {"mean": 2.48, "standard_deviation": 0.46, "sites": 6}}, {"charge": "0", "sites_by_where_its_carriers_lie": {"on or beside the defect": 6}, "sites_where_it_is_the_lowest_of_the_charges_tried_somewhere_in_the_gap": 6, "sites_by_unpaired_electrons": {"0": 6}, "bonds_of_the_added_C": {"Al": {"mean_number": 1.5, "mean_length_angstrom": 2.02}, "O": {"mean_number": 1.0, "mean_length_angstrom": 1.26}, "Si": {"mean_number": 0.5, "mean_length_angstrom": 1.89}}, "formation_energy_in_r2scan_ev": {"mean": 4.2, "standard_deviation": 0.26, "sites": 6}}, {"charge": "−1", "sites_by_where_its_carriers_lie": {"on or beside the defect": 6}, "sites_where_it_is_the_lowest_of_the_charges_tried_somewhere_in_the_gap": 5, "sites_by_unpaired_electrons": {"1": 6}, "sites_by_element_with_most_spin": {"C": 6}, "spin_on_the_added_C_where_the_state_has_unpaired_electrons": {"mean": 0.64, "standard_deviation": 0.12, "sites": 6}, "bonds_of_the_added_C": {"Al": {"mean_number": 1.5, "mean_length_angstrom": 1.98}, "O": {"mean_number": 1.0, "mean_length_angstrom": 1.38}, "Si": {"mean_number": 0.7, "mean_length_angstrom": 1.86}}, "formation_energy_in_r2scan_ev": {"mean": 7.17, "standard_deviation": 0.39, "sites": 6}}, {"charge": "−2", "sites_by_where_its_carriers_lie": {"on or beside the defect": 6}, "sites_where_it_is_the_lowest_of_the_charges_tried_somewhere_in_the_gap": 6, "sites_by_unpaired_electrons": {"0": 6}, "bonds_of_the_added_C": {"Al": {"mean_number": 2.0, "mean_length_angstrom": 1.97}, "O": {"mean_number": 1.0, "mean_length_angstrom": 1.5}, "Si": {"mean_number": 1.0, "mean_length_angstrom": 1.84}}, "formation_energy_in_r2scan_ev": {"mean": 10.84, "standard_deviation": 0.58, "sites": 6}}], "film": {"cells": 6, "atoms_in_a_cell": {"Al": 28, "O": 70, "Si": 14}, "atoms_of_all_its_cells_by_number_of_bonds_in_r2scan": {"Al": {"4": 94, "5": 68, "6": 6}, "O": {"2": 172, "3": 244, "4": 4}, "Si": {"4": 80, "5": 4}}, "density_in_r2scan_rvv10_g_per_cm3": 2.79, "static_dielectric_constant_in_r2scan": 6.5, "electronic_dielectric_constant_in_r2scan": 2.54, "gap_in_hse06_ev": 5.74, "gap_in_r2scan_ev": 4.6, "cells_found_to_trap_one_hole_stably_with_nothing_added_in_hse06": "6 of 6", "level_of_that_hole_above_valence_edge_in_hse06_ev": {"mean": 0.53, "standard_deviation": 0.25, "sites": 6}, "cells_found_to_trap_one_electron_stably_with_nothing_added_in_hse06": "3 of 6"}, "notes_on_the_results": {"warnings": ["HSE06 often shares a hole between two O in silica, as at five of our six sites of Al there, where spin resonance finds it on one."]}, "run_times": ["a batch of r²SCAN relaxations in our DFT code, 204 runs (112 to 113 atoms): 14 to 1,031 s each on 16 vCPUs (AMD EPYC, Intel Xeon).", "a batch of r²SCAN single points in our DFT code, 6 runs (112 atoms): 9 to 12 s each on 16 vCPUs (AMD EPYC).", "a batch of HSE06 relaxations in our DFT code, 44 runs (112 to 113 atoms): 59 to 482 s each on 16 vCPUs (AMD EPYC, Intel Xeon).", "a batch of HSE06 single points in our DFT code, 12 runs (112 to 113 atoms): 20 to 1,076 s each on 16 vCPUs (AMD EPYC)."]}